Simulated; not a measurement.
{"formula": "Sc4AlN2S", "space_group": "P-6m2", "property": "relaxed structure and formation energy", "method": {"name": "r²SCAN", "program": "dft", "known_error": "On compounds other than oxides and halides in our tests, it missed measured formation enthalpies by 0.06 eV per atom and volumes by 1.6% on average. Its competing phases and elements may have used any of our builds. Put on one zero, their energies agreed within 0.13 meV per atom in nine of ten, but about one magnetic run in fifty ended in another state."}, "notes": ["A learned potential took the relaxation's first steps, and DFT finished it. No distortion of lower symmetry was looked for, except any that an order of spins or orbitals brings, so the crystal may be unstable against one.", "The hull is built from a list of measured and predicted phases of these elements, in the same method. Most of those were relaxed by a learned potential and then loosely by DFT, which in a few left the potential's cell as it was.", "In our tests the cohesive energies of 22 transition metals missed by 0.4 eV per atom on average, and a compound carries its elements' errors in proportion.", "The states at the Fermi level are averaged over about 0.1 eV.", "A label such as Sc1 counts that element's sites, in the structure's order.", "Our list of phases has no other structure of this formula, so none was compared."], "values": {"formation_energy_eV_per_atom": -1.669, "energy_above_hull_meV_per_atom": 86, "cohesive_energy_eV_per_atom": 5.7, "band_gap_eV": 0.0, "states_at_fermi_level_per_eV_per_atom": 0.41, "unenhanced_sommerfeld_coefficient_mJ_per_K2_per_mol_of_atoms": 0.96, "density_g_per_cm3": 3.62, "volume_Å3_per_atom": 15.32, "magnetic_order": "none", "dimensions_of_bonding": 3, "is_polar": false, "nearest_neighbours_Å": {"Sc–N": 2.24, "Sc–S": 2.6, "Sc–Al": 3.02}, "neighbours": {"Sc1": "3 N at 2.24 Å, 3 S at 2.60 Å and 10 Sc (3 at 3.07, 6 at 3.29 and 1 at 3.54 Å) [ScN₃S₃ octahedron, angles 79 to 95°]", "Sc2": "3 N at 2.27 Å, 3 Al at 3.02 Å and 9 Sc (3 at 3.07 and 6 at 3.29 Å)", "Al": "6 Sc at 3.02 Å and 6 Al at 3.29 Å [anticuboctahedron]", "N": "6 Sc (3 at 2.24 and 3 at 2.27 Å)", "S": "6 Sc at 2.60 Å"}, "lowest_mixture_of_other_formulas": [{"formula": "ScN", "space_group": "Fm-3m", "share_of_atoms": 0.417, "formation_energy_eV_per_atom": -2.18, "structure_is_from": "the Materials Project"}, {"formula": "ScS", "space_group": "P6_3/mmc", "share_of_atoms": 0.25, "formation_energy_eV_per_atom": -2.123, "structure_is_by_analogy": true}, {"formula": "Sc3AlN", "space_group": "Pm-3m", "share_of_atoms": 0.208, "formation_energy_eV_per_atom": -1.197, "structure_is_by_analogy": true}, {"formula": "ScAl2", "space_group": "Fd-3m", "share_of_atoms": 0.125, "formation_energy_eV_per_atom": -0.53, "structure_is_from": "the Materials Project"}], "energy_above_that_mixture_meV_per_atom": 86}, "structure": {"cell": {"a": 3.291, "c": 13.062}, "sites": [["Sc", "2g", 0, 0, 0.3645], ["Sc", "2h", "1/3", "2/3", 0.18], ["Al", "1a", 0, 0, 0], ["N", "2i", "2/3", "1/3", 0.2744], ["S", "1d", "1/3", "2/3", 0.5]], "relaxed_in": "r²SCAN", "before_relaxation": {"source": "a calculated one from the Open Quantum Materials Database", "space_group": "P-6m2", "cell": {"a": 3.286, "c": 13.079}, "sites": [["Sc", "2g", 0, 0, 0.3643], ["Sc", "2h", "1/3", "2/3", 0.1792], ["Al", "1a", 0, 0, 0], ["N", "2i", "2/3", "1/3", 0.2729], ["S", "1d", "1/3", "2/3", 0.5]]}}, "notes_on_the_results": {"notes": ["Through its 3 N and 3 S, Sc1 shares a face with 1 Sc, edges with 9 Sc, and corners with 9 Sc (Sc–N/S–Sc 137 to 179°). Through its 3 N, Sc2 shares edges with 3 Sc, and corners with 9 Sc (Sc–N–Sc 93 to 179°). That count leaves out Al.", "The formation energy is relative to hcp Sc (ferromagnetic in r²SCAN, unlike the real metal; the moments lower that metal by about 40 meV per Sc atom), fcc Al, N₂ molecules and orthorhombic S₈.", "No lower state came from starting with parallel spins."]}, "run_times": {"relaxation_and_ground_state": ["The learned potential PET-MAD, first guess at the structure, which DFT may not use (8 atoms): 12 s on 4 vCPUs (AMD EPYC).", "r²SCAN single point, 5 runs (8 atoms): from 11 s (363 k-points, light settings) to 37 s (900 k-points) on 4 vCPUs (Intel Xeon), summing to 1.8 min.", "r²SCAN relaxation (8 atoms, 363 k-points, 5 steps): 20 s on 4 vCPUs (Intel Xeon).", "r²SCAN single point with band energies (8 atoms, 432 k-points, bands at 150 k-points): 25 s on 4 vCPUs (Intel Xeon).", "Together these used 11 vCPU-minutes."]}}